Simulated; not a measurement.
{"formula": "C10H24Cl2GeP2", "space_group": "C2/c", "property": "band gap", "method": {"name": "HSE06, without phonons or spin–orbit coupling, but for the values that name the coupling", "program": "dft", "known_error": "In our tests on crystals of molecules or rare-gas atoms, HSE06's gap was 2 to 4.6 eV narrower than our G₀W₀'s and 3.8 narrower than one measured band gap, though 0.3 above one edge of absorption."}, "notes": ["HSE06's band edges were sought on its k-mesh, at points where the ground state's bands lie at or near their edges, and where its own levels pointed to a narrower gap. So a place that symmetry doesn't fix is usually taken from those bands, and is only rough.", "Coordinates of k are in the reciprocal axes of the conventional cell."], "structure": {"cell": {"a": 12.029, "b": 9.914, "c": 13.452, "beta": 114.04}, "sites": [["Ge", "4e", 0, 0.0073, 0.25], ["C", "8f", -0.001, 0.1818, 0.488], ["C", "8f", 0.0103, 0.348, 0.3101], ["C", "8f", 0.0164, 0.3105, 0.9567], ["C", "8f", 0.218, 0.2267, 0.2079], ["C", "8f", 0.2167, 0.3917, 0.8171], ["P", "8f", 0.0554, 0.1953, 0.1592], ["H", "8f", 0.0045, 0.2874, 0.6284], ["H", "8f", 0.0467, 0.3886, 0.5414], ["H", "8f", 0.0309, 0.4364, 0.17], ["H", "8f", 0.0522, 0.0989, 0.9969], ["H", "8f", 0.0943, 0.1511, 0.5185], ["H", "8f", 0.1073, 0.3488, 0.3642], ["H", "8f", 0.109, 0.3501, 0.9931], ["H", "8f", 0.1192, 0.3715, 0.7855], ["H", "8f", 0.2303, 0.3196, 0.1693], ["H", "8f", 0.2299, 0.4837, 0.7785], ["H", "8f", 0.2518, 0.0901, 0.0957], ["H", "8f", 0.2474, 0.2565, 0.7044], ["Cl", "8f", 0.2094, 0.0424, 0.4104]], "relaxed_in": "r²SCAN+rVV10", "starting_structure": "a measured one from the Crystallography Open Database"}, "values": {"band_gap_eV": 4.83, "gap_type": "indirect", "valence_top_at": "near k = (0, 0.67, 0)", "conduction_bottom_at": "Γ", "least_direct_gap_eV": 4.87, "least_direct_gap_at": "Γ", "band_gap_with_spin_orbit_eV": 4.82}, "ground_state": {"method": "r²SCAN+rVV10", "program": "dft", "energy_above_hull_meV_per_atom": 41, "band_gap_eV": 4.13, "magnetic_order": "none"}, "notes_on_the_results": {"notes": ["The gap with spin–orbit coupling is HSE06's, less the 0.01 eV that the coupling takes from the gap in r²SCAN on this structure."]}, "run_times": {"this_property": ["HSE06 single point with band energies (78 atoms, 9 k-points, bands at 5 k-points): 33 s on 16 vCPUs (AMD EPYC).", "r²SCAN single point, 2 runs (78 atoms): 8 s (16 k-points) and 15 s (63 k-points) on 16 vCPUs (AMD EPYC).", "r²SCAN single point with band energies, 2 runs (78 atoms, 16 k-points): 11 s (bands at 15 k-points) and 20 s (bands at 52 k-points) on 16 vCPUs (AMD EPYC).", "r²SCAN+SOC single point with band energies (78 atoms, 16 k-points, with a search for the band edges over many further k-points): 39 s on 16 vCPUs (AMD EPYC).", "Together these used 34 vCPU-minutes.", "Of these, the runs added for a study of the band edges with spin–orbit coupling (methods run: r²SCAN, r²SCAN+SOC) used 25 vCPU-minutes.", "A calculation may also rest on runs that weren't added for it."]}}